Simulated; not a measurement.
{"formula": "Y2Rh5SnB2", "space_group": "P4/mbm", "property": "relaxed structure and formation energy", "method": {"name": "r²SCAN", "program": "dft", "known_error": "On alloys and other crystals with few anions or none in our tests, it missed measured formation enthalpies by 0.05 eV per atom and volumes by 1.5% on average. Its competing phases and elements may have used any of our builds. Put on one zero, their energies agreed within 0.13 meV per atom in nine of ten, but about one magnetic run in fifty ended in another state."}, "notes": ["A learned potential took the relaxation's first steps, and DFT finished it. No distortion of lower symmetry was looked for, except any that an order of spins or orbitals brings, so the crystal may be unstable against one.", "The values with spin–orbit coupling rest on a further run, with no atom moved. All the others leave it out.", "The hull is built from a list of measured and predicted phases of these elements, in the same method. Most of those were relaxed by a learned potential and then loosely by DFT, which in a few left the potential's cell as it was.", "In our tests the cohesive energies of 22 transition metals missed by 0.4 eV per atom on average, and a compound carries its elements' errors in proportion.", "The states at the Fermi level are averaged over about 0.1 eV.", "A label such as Rh1 counts that element's sites, in the structure's order.", "Our list of phases has no other structure of this formula, so none was compared.", "r²SCAN puts grey tin, the reference for Sn, about 0.1 eV per atom too far below white tin, the metal (against the real difference in Mehl et al., arXiv:2010.07168). So a metal's formation energy can be about 0.1 eV too high for each Sn atom, as our fit to measured intermetallics also finds, with a wide scatter. That changes its energy above the hull only where elemental Sn is a competing phase."], "values": {"formation_energy_eV_per_atom": -0.867, "energy_above_hull_meV_per_atom": 0, "cohesive_energy_eV_per_atom": 5.98, "band_gap_eV": 0.0, "states_at_fermi_level_per_eV_per_atom": 0.19, "unenhanced_sommerfeld_coefficient_mJ_per_K2_per_mol_of_atoms": 0.46, "density_g_per_cm3": 9.36, "volume_Å3_per_atom": 14.78, "magnetic_order": "none", "formation_energy_with_spin_orbit_eV_per_atom": -0.863, "band_gap_with_spin_orbit_eV": 0.0, "states_at_fermi_level_with_spin_orbit_per_eV_per_atom": 0.2, "dimensions_of_bonding": 3, "is_polar": false, "nearest_neighbours_Å": {"Rh–B": 2.25, "Y–B": 2.74, "Rh–Sn": 2.78}, "neighbours": {"Y": "3 B (1 at 2.74 and 2 at 2.86 Å), 10 Rh (2 at 2.87, 4 at 2.95 and 4 at 3.01 Å) and 2 Y at 3.27 Å", "Rh1": "4 B at 2.30 Å, 4 Rh at 2.70 Å and 4 Y at 2.87 Å", "Rh2": "2 B at 2.25 Å (93° apart), 2 Rh at 2.70 and 2.75 Å, 2 Sn at 2.78 Å and 4 Y (2 at 2.95 and 2 at 3.01 Å)", "Sn": "8 Rh at 2.78 Å [cube]", "B": "6 Rh (4 at 2.25 and 2 at 2.30 Å) and 3 Y (1 at 2.74 and 2 at 2.86 Å) [BRh₆Y₃ tricapped trigonal prism]"}, "shortest_distances_of_other_pairs_Å": {"Sn–Sn": 3.27, "Y–Sn": 3.51}, "lowest_mixture_of_other_formulas": [{"formula": "Y3Rh8B6", "space_group": "Fmmm", "share_of_atoms": 0.367, "formation_energy_eV_per_atom": -0.787, "structure_is_from": "our own calculations"}, {"formula": "YRh3B", "space_group": "Pm-3m", "share_of_atoms": 0.333, "formation_energy_eV_per_atom": -0.828, "structure_is_from": "the Materials Project"}, {"formula": "Y4Rh7Sn6", "space_group": "Im-3m", "share_of_atoms": 0.267, "formation_energy_eV_per_atom": -0.865, "structure_is_by_analogy": true}, {"formula": "Y3Rh9Sn3B2", "space_group": "P-62m", "share_of_atoms": 0.033, "formation_energy_eV_per_atom": -0.793, "structure_is_by_analogy": true}], "energy_above_that_mixture_meV_per_atom": -45}, "structure": {"cell": {"a": 9.511, "c": 3.267}, "sites": [["Y", "4g", 0.1757, 0.6757, 0], ["Rh", "2c", 0, 0.5, 0.5], ["Rh", "8j", 0.0707, 0.2252, 0.5], ["Sn", "2a", 0, 0, 0], ["B", "4g", 0.3797, 0.8797, 0]], "relaxed_in": "r²SCAN", "before_relaxation": {"source": "a calculated one from the Alexandria database", "space_group": "P4/mbm", "cell": {"a": 9.595, "c": 3.283}, "sites": [["Y", "4g", 0.1758, 0.6758, 0], ["Rh", "2c", 0, 0.5, 0.5], ["Rh", "8j", 0.0705, 0.2255, 0.5], ["Sn", "2a", 0, 0, 0], ["B", "4g", 0.3791, 0.8791, 0]]}}, "notes_on_the_results": {"notes": ["The formation energy is relative to hcp Y (ferromagnetic in r²SCAN, unlike the real metal; the moments lower that metal by about 40 meV per Y atom), fcc Rh, grey Sn and α-rhombohedral B.", "The relaxed crystal is itself among the listed phases, one from Alexandria.", "No lower state came from starting with parallel spins.", "Its electrons could fill whole bands, but these overlap the next by at least 1.60 eV."]}, "run_times": {"relaxation_and_ground_state": ["The learned potential PET-MAD, first guess at the structure, which DFT may not use (20 atoms): 17 s on 4 vCPUs (AMD EPYC).", "r²SCAN single point, 4 runs (20 atoms): from 16 s (108 k-points, light settings) to 34 s (108 k-points, spin-polarised, light settings) on 4 vCPUs, summing to 1.7 min.", "r²SCAN single point (20 atoms, 288 k-points): 10 s on 16 vCPUs (AMD EPYC).", "r²SCAN relaxation (20 atoms, 126 k-points, 6 steps): 15 s on 16 vCPUs (AMD EPYC).", "r²SCAN single point with band energies (20 atoms, 144 k-points, bands at 108 k-points): 18 s on 16 vCPUs (AMD EPYC).", "r²SCAN single point with density of states (20 atoms, 81 k-points, 648-point k-mesh for the density of states): 16 s on 16 vCPUs (AMD EPYC).", "r²SCAN+SOC single point with density of states (20 atoms, 81 k-points, 648-point k-mesh for the density of states): 63 s on 16 vCPUs (AMD EPYC).", "Together these used 41 vCPU-minutes."]}}